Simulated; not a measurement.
{"formula": "Sr2NiScPO3", "space_group": "P4/nmm", "property": "band gap", "method": {"name": "HSE06, without phonons or spin–orbit coupling", "program": "dft", "known_error": "In our tests HSE06 closed several narrow gaps, of up to 0.3 eV, and an optical one of 0.75 eV. A zero can also be false where the real crystal has a lower symmetry."}, "notes": ["The calculation keeps the crystal's symmetry, so it could miss a gap that needs orbitals or charges to order, or atoms to pair."], "values": {"band_gap_eV": 0.0}, "measured": ["Measured: band gap 0 eV (a metal, no gap)."], "structure": {"origin_choice": 2, "cell": {"a": 4.032, "c": 15.245}, "sites": [["Sr", "2c", 0.25, 0.25, 0.1766], ["Sr", "2c", 0.25, 0.25, 0.4111], ["Ni", "2a", 0.75, 0.25, 0], ["Sc", "2c", 0.25, 0.25, 0.699], ["P", "2c", 0.25, 0.25, 0.9333], ["O", "2c", 0.25, 0.25, 0.5691], ["O", "4f", 0.75, 0.25, 0.2789]], "relaxed_in": "r²SCAN", "starting_structure": "a calculated one from the Open Quantum Materials Database"}, "ground_state": {"method": "r²SCAN", "program": "dft", "energy_above_hull_meV_per_atom": 0, "band_gap_eV": 0.0, "magnetic_order": "none"}, "run_times": {"this_property": ["HSE06 single point with band energies (16 atoms, 98 k-points, bands at 8 k-points): 3.9 min on 16 vCPUs (AMD EPYC).", "HSE06 single point (16 atoms, 98 k-points): 64 s on 16 vCPUs (AMD EPYC).", "Together these used 79 vCPU-minutes."]}}